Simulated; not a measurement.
{"formula": "CsPuBr5", "space_group": "P-1", "property": "effective masses", "method": {"name": "r²SCAN+rVV10 without spin–orbit coupling or phonons, as the bare bands' conductivity masses, averaged over each edge's carriers at 300 K", "program": "The DFT code and BoltzTraP2 26.3.1", "known_error": "We have no test on magnets or on bands as narrow as its electrons', whose masses depend strongly on the functional, and whose real carriers often hop as small polarons."}, "notes": ["A carrier's mass is the harmonic mean over directions.", "The distance to the next band is the least at one k-point, among the states within 0.1 eV of the edge.", "A density-of-states mass is that of one band with both spins which would hold as many carriers.", "The moments are held in their order, which a real crystal may have lost at 300 K. Another order, even of nearly the same energy, can halve or double a heavy mass.", "Values are capped at 50 mₑ. A heavier mass is only rough, and the interpolation's noise can make it far too light.", "In reality an actinide's 5f bands are much changed by spin–orbit coupling and by correlation, which are left out, so the figures for any edge that is made of them are only a rough guide.", "Coordinates of k are in the reciprocal axes of the conventional cell.", "The remaining notes are on the crystal's structure and ground state.", "A partly filled 5f shell has several states in r²SCAN, and a calculation can end in one that is up to 0.1 eV per atom above the lowest, with another gap and another ranking of the magnetic orders. An order of the 5f electrons can distort a crystal far more here than it really does: in our tests it strained a cubic one by 3.5%.", "r²SCAN puts the filled 5f levels of plutonium too high and the empty ones too low, so the real gap may be much wider than r²SCAN's, as it was by 1.5 to 2 eV in our tests of three dioxides.", "r²SCAN+rVV10 can choose the wrong magnetic order, or give one to a crystal that really has none."], "caution": "Some of these results are doubtful; see the notes after them.", "structure": {"cell": {"a": 6.689, "b": 7.815, "c": 10.456, "alpha": 78.31, "beta": 79.74, "gamma": 71.55}, "sites": [["Cs", "2i", 0.2498, 0.4978, 0.75], ["Pu", "1a", 0, 0, 0], ["Pu", "1f", 0.5, 0, 0.5], ["Br", "2i", 0.2335, 0.1755, 0.0796], ["Br", "2i", 0.2495, 0.3399, 0.4157], ["Br", "2i", 0.2518, 0.9924, 0.7506], ["Br", "2i", 0.2528, 0.6611, 0.0836], ["Br", "2i", 0.2631, 0.8255, 0.4228]], "relaxed_in": "r²SCAN+rVV10", "starting_structure": "a calculated one from the Alexandria database"}, "values": {"electron_mass_mₑ": 22, "electron_masses_by_direction_mₑ": {"along [10−1]": 8.3, "at 4° from b": "over 50", "at 29° from [1−11]": "over 50"}, "electron_density_of_states_mass_mₑ": 12, "effective_density_of_conduction_states_at_300_K_per_cm3": 9.8e+20, "conduction_bottom_at": "zone-boundary point k = (0.5, 0.5, 0.5)", "distance_to_the_next_conduction_band_of_its_spin_eV": 0.0, "distance_to_the_conduction_bottom_of_the_other_spin_eV": 1.14, "hole_mass_mₑ": 2.2, "hole_masses_by_direction_mₑ": {"at 3° from b": 0.9, "at 10° from the normal to the bc plane": 6.2, "at 2° from the normal to the ab plane": 14}, "hole_density_of_states_mass_mₑ": 2.4, "effective_density_of_valence_states_at_300_K_per_cm3": 9.5e+19, "valence_top_at": "Γ", "distance_to_the_next_valence_band_of_its_spin_eV": 0.0, "distance_to_the_valence_top_of_the_other_spin_eV": 0.25}, "ground_state": {"method": "r²SCAN+rVV10", "program": "dft", "energy_above_hull_meV_per_atom": 38, "magnetic_order": "ferromagnetic", "kind_of_order_is_decided_in_this_method": false}, "notes_on_the_results": {"notes": ["Electrons, whose edge lies at the zone-boundary point k = (0.5, 0.5, 0.5): 8.27 mₑ along [10−1], 72 at 4° from b and 290 at 29° from [1−11], with a harmonic mean of 21.7. Their density-of-states mass, that of one band with both spins which would hold as many carriers as all their valleys do, is 11.6 mₑ. At the edge's own wavevector, the next band of its spin lies 0.08 eV higher. Among the states within 0.1 eV of the edge, that vertical distance falls to zero. The other spin's edge lies about 1.14 eV higher.", "HSE06 puts the conduction bottom at zone-boundary point k = (0, 0.5, 0), so the electrons' masses may differ from these.", "HSE06 puts the valence top near k = (0.33, 0, 0), so the holes' masses may differ from these.", "The gap of these bands, 0.74 eV, is well under HSE06's, 1.91, so their edges may be other states than the real ones, or have other shapes.", "The remaining notes are on the crystal's structure and ground state.", "The crystal's relaxation began in space group C2/c with 14 atoms in the primitive cell, and didn't keep that symmetry.", "The ground state's moments on plutonium are the spins alone, without the orbital moments that spin–orbit coupling brings. The real moments on plutonium, and their order, may be quite different, or they may vanish.", "The magnetic order is undecided, since an order that lay near or below parallel spins in rougher runs has no final run on this structure."]}, "run_times": {"this_property": ["r²SCAN+rVV10 single point with band energies, 5 runs (14 atoms, 90 k-points, spin-polarised): from 5.7 min (bands at 62 k-points) to 15 min (bands at 303 k-points) on 16 vCPUs, summing to 49 min.", "BoltzTraP2, band interpolation and Boltzmann transport (14 atoms, 14 bands, 596 irreducible k-points): 12 s on 4 vCPUs (AMD EPYC).", "Together these used 13 vCPU-hours."]}}